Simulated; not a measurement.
{"formula": "K2TlBiCl6", "space_group": "R3", "property": "relaxed structure and formation energy", "method": {"name": "r²SCAN+rVV10", "program": "dft"}, "notes": ["A learned potential took the relaxation's first steps, and DFT finished it. No distortion of lower symmetry was looked for, except any that an order of spins or orbitals brings, so the crystal may be unstable against one.", "The values with spin–orbit coupling rest on a further run, with no atom moved. All the others leave it out. In our tests on four compounds of Pb, formation energies lay 0.12 eV per atom below measured enthalpies on average without the coupling, and 0.03 below with it.", "The hull is built from a list of measured and predicted phases of these elements, in the same method. Most of those were relaxed by a learned potential and then loosely by DFT, which in a few left the potential's cell as it was.", "Without spin–orbit coupling, which lowers free atoms of Tl, Pb, Bi and Po, the cohesive energy is too high.", "A label such as K1 counts that element's sites, in the structure's order.", "The formation energy is relative to bcc K, hcp Tl, rhombohedral Bi and Cl₂ molecules.", "Our list of phases has no other structure of this formula, so none was compared.", "Without spin–orbit coupling, the gap in r²SCAN+rVV10 of a compound of Pb, Bi or Po can be far wider than the real one, as it is in PbTe and Bi₂Te₃.", "With spin–orbit coupling a gap in r²SCAN+rVV10 is usually too narrow, so it needn't be nearer the real one than the gap without."], "values": {"formation_energy_eV_per_atom": -1.659, "energy_above_hull_meV_per_atom": 52, "cohesive_energy_eV_per_atom": 3.12, "band_gap_eV": 3.48, "gap_is_direct": true, "least_direct_gap_eV": 3.48, "density_g_per_cm3": 3.52, "volume_Å3_per_atom": 33.22, "magnetic_order": "none", "formation_energy_with_spin_orbit_eV_per_atom": -1.597, "band_gap_with_spin_orbit_eV": 2.24, "least_direct_gap_with_spin_orbit_eV": 2.27, "dimensions_of_bonding": 3, "is_polar": true, "nearest_neighbours_Å": {"Bi–Cl": 2.71, "K–Cl": 3.08, "Tl–Cl": 3.08}, "neighbours": {"K1": "6 Cl (3 at 3.08 and 3 at 3.19 Å) [KCl₆ octahedron, angles 73 to 109°]", "K2": "6 Cl (3 at 3.10 and 3 at 3.20 Å) [KCl₆ octahedron, angles 69 to 111°]", "Tl": "6 Cl (3 at 3.08 and 3 at 3.18 Å) [TlCl₆ octahedron, angles 84 to 103°]", "Bi": "6 Cl (3 at 2.71 and 3 at 2.74 Å) [BiCl₆ octahedron, angles 85 to 96°]", "Cl1": "1 Bi at 2.74 Å, 2 K at 3.10 and 3.19 Å and 1 Tl at 3.18 Å", "Cl2": "1 Bi at 2.71 Å, 2 K at 3.08 and 3.20 Å and 1 Tl at 3.08 Å"}, "lowest_mixture_of_other_formulas": [{"formula": "K2BiCl5", "space_group": "Pnma", "share_of_atoms": 0.8, "formation_energy_eV_per_atom": -1.835, "structure_is_from": "Alexandria"}, {"formula": "TlCl", "space_group": "Pm-3m", "share_of_atoms": 0.2, "formation_energy_eV_per_atom": -1.214, "structure_is_from": "the Materials Project"}], "energy_above_that_mixture_meV_per_atom": 52}, "structure": {"cell": {"a": 7.723, "c": 19.293}, "sites": [["K", "3a", 0, 0, 0], ["K", "3a", 0, 0, 0.4869], ["Tl", "3a", 0, 0, 0.2102], ["Bi", "3a", 0, 0, 0.6999], ["Cl", "9b", 0.008, 0.3872, 0.4389], ["Cl", "9b", 0.0654, 0.6765, 0.2786]], "relaxed_in": "r²SCAN+rVV10", "before_relaxation": {"source": "a calculated one from the Alexandria database", "space_group": "R3", "cell": {"a": 7.79, "c": 20.331}, "sites": [["K", "3a", 0, 0, 0], ["K", "3a", 0, 0, 0.4896], ["Tl", "3a", 0, 0, 0.2067], ["Bi", "3a", 0, 0, 0.6969], ["Cl", "9b", 0.0137, 0.3898, 0.4345], ["Cl", "9b", 0.0673, 0.6828, 0.279]]}}, "notes_on_the_results": {"notes": ["Through its 6 Cl, Tl shares corners with 6 Bi. Through its 6 Cl, Bi shares corners with 6 Tl. That count leaves out K.", "No moments survive from a start with parallel spins.", "The band gap is direct, at Γ."], "on_the_method": {"known_error": "On compounds with a large volume per atom in our tests, it missed measured formation enthalpies by 0.06 eV per atom and volumes by 1.7% on average. Its competing phases and elements may have used any of our builds. Put on one zero, their energies agreed within 0.13 meV per atom in nine of ten, but about one magnetic run in fifty ended in another state."}}, "run_times": {"relaxation_and_ground_state": ["The learned potential PET-MAD, first guess at the structure, which DFT may not use (10 atoms): 13 s on 4 vCPUs (Intel Xeon).", "r²SCAN+rVV10 single point, 2 runs (10 atoms): 6 s (25 k-points) and 24 s (3×3×3 k-mesh, spin-polarised) on 4 vCPUs (Intel Xeon).", "r²SCAN+rVV10 relaxation (10 atoms, 3×3×3 k-mesh, 8 steps): 27 s on 4 vCPUs (Intel Xeon).", "r²SCAN+rVV10 relaxation (10 atoms, 5×5×5 k-mesh, 2 steps): 7 s on 16 vCPUs (Intel Xeon).", "r²SCAN+rVV10 single point with band energies (10 atoms, 3×3×3 k-mesh, bands at 46 k-points): 9 s on 16 vCPUs (Intel Xeon).", "r²SCAN+rVV10 single point with band energies, 3 runs (10 atoms, 3×3×3 k-mesh): from 13 s (bands at 11 k-points) to 17 s (bands at 15 k-points) on 4 vCPUs (Intel Xeon), summing to 45 s.", "r²SCAN+rVV10+SOC single point with band energies, 2 runs (10 atoms, 25 k-points): 8 s (bands at 10 k-points) and 21 s (with a search for the band edges over many further k-points) on 16 vCPUs (Intel Xeon).", "Together these used 20 vCPU-minutes."]}}